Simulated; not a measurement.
{"formula": "ScNiIr2B", "space_group": "P4/mmm", "property": "optical response and colour of a metal", "method": {"name": "r²SCAN", "program": "dft", "known_error": "In our tests on 21 metals, its reflectance near 633 nm missed the measured one by 4 percentage points in the median, but by 19 to 28 in copper, TiN and AuAl₂, and in an earlier test by 38 in VN."}, "notes": ["The spectrum is that of independent particles, without local fields or spin–orbit coupling. The free electrons' damping isn't calculated, but taken as 0.1 eV. The transitions between bands are smeared by 0.1 eV, and their lifetimes, which would smooth peaks and dips, are left out.", "A reflectance is a flat surface's at normal incidence, and the colour is that of its mirror reflection in daylight. They and ε are means over polarisations. The film is free-standing and has that mean ε, and the sunlight is AM1.5G. The sphere is far smaller than the wavelength, and a value for a range is a mean over photon energy.", "The lowest plasmon is taken as the first energy at which ε₁ rises through zero with an ε₂ under 2, or under 5 if that zero is sharp. The strongest peak of energy loss can lie far higher. Over 8 eV ε₁ often grazes zero, so the plasmon can be many eV wide, and another zero could have counted. Its energy hasn't been tested against measurement."], "structure": {"cell": {"a": 4.111, "c": 3.91}, "sites": [["Sc", "1a", 0, 0, 0], ["Ni", "1c", 0.5, 0.5, 0], ["Ir", "2e", 0, 0.5, 0.5], ["B", "1d", 0.5, 0.5, 0.5]], "relaxed_in": "r²SCAN", "starting_structure": "a calculated one from the Alexandria database"}, "values": {"unscreened_plasma_energy_of_free_electrons_eV": 1.73, "least_unscreened_plasma_energy_over_polarisations_eV": 1.54, "polarisation_of_plasmon_and_onset": "across c", "lowest_plasmon_eV": 14.81, "interband_onset_eV": null, "reflectance_percent": {"450 nm": 50, "550 nm": 54, "633 nm": 56, "650 nm": 56}, "permittivity_at_633_nm": {"ε1": 4.6, "ε2": 28}, "interband_ε2": {"0.5 eV": 32, "0.75 eV": 38, "1 eV": 26, "1.25 eV": 25, "1.5 eV": 24, "2 eV": 25, "3 eV": 17, "5 eV": 11}, "colour_CIELAB": {"L*": 78, "a*": 0, "b*": 4, "C*": 4}, "sunlight_absorbed_by_an_opaque_piece_percent": 47, "daylight_through_a_10_nm_film_percent": 21, "width_of_hyperbolic_range_eV": 0.0, "absorption_of_a_small_sphere_in_water_um2_per_um3": {"400 to 700 nm": 11, "700 to 1350 nm": 3.6}, "mean_interband_ε2_from_800_to_2500_nm": 29}, "ground_state": {"method": "r²SCAN", "program": "dft", "energy_above_hull_meV_per_atom": 62, "magnetic_order": "none"}, "notes_on_the_results": {"notes": ["The free electrons' plasma energy is 1.73 eV (1.8 across c and 1.5 along c). The plasmon is given for light polarised across c, where the crystal conducts best. That polarisation's ε₁ first rises through zero at 0.20 eV, but with an ε₂ of 50 that is too damped to count as a plasmon. The lowest zero that is sharp, or has little loss, is the plasmon at 14.81 eV.", "Up to 8 eV, the mean ε₂ of the transitions between bands has local peaks of 38 at 0.8 eV and 31 at 1.8 eV. For light polarised across c, the ε₂ of the transitions between bands is already over 1 at 0.3 eV, the lowest energy that is looked at, so no onset is given. A clear window, in which it stays under 1 just above the plasmon, is looked for only where the plasmon lies under 5 eV.", "At 633 nm, by axis, ε is 13 + 20i across c and −11 + 44i along c. Depending on the polarisation, it reflects 49% across c and 70% along c, a contrast of 21 points.", "The absorption of a small sphere of it in water has no strong, clear peak between 0.5 and 5 eV, but rises to 52 μm² per μm³ by 5 eV. The sphere's plasmon needs ε₁ near −3.5 and a small ε₂.", "From 1.89 eV to 2.77 eV, ε₁ is negative for one polarisation and positive for another, and that is the widest of several such stretches. But to count as hyperbolic it has to be larger in size than ε₂ in both, and no such range is 0.05 eV wide. Within that stretch it comes nearest at 2.36 eV, where ε is 13 + 21i across c and −8.3 + 17i along c."]}, "run_times": {"this_property": ["r²SCAN single point with independent-particle optics (5 atoms, 864 k-points, 76 bands, k·p interpolation between the k-points): 57 s on 4 vCPUs (AMD EPYC)."]}}